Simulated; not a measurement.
{"formula": "ScCuSi", "space_group": "P-62m", "property": "vacancy", "of": {"defect": "Sc vacancy", "charge": 0}, "method": {"name": "r²SCAN supercell, relaxed in a fixed cell", "program": "dft", "known_error": "In 25 pure metals the vacancy's energy was 0.3 eV from the measured one on average and up to 1.1 eV off; no alloy or metallic compound was checked, and of magnetic compounds only two oxides, whose O vacancies were 0.3 and 0.9 eV too high."}, "notes": ["It is in a supercell of 54 atoms that repeats every 10.1 Å.", "In the compound the chemical potential of Sc is at most its element's, and wherever it is lower, the vacancy costs less by as much."], "structure": {"cell": {"a": 6.382, "c": 3.935}, "sites": [["Sc", "3f", 0.431, 0, 0], ["Cu", "3g", 0.758, 0, 0.5], ["Si", "1a", 0, 0, 0], ["Si", "2d", "1/3", "2/3", 0.5]], "relaxed_in": "r²SCAN", "starting_structure": "a calculated one from the Materials Project"}, "values": {"formation_energy_with_its_atom_put_in_its_element_eV": 3.64, "the_same_with_no_atom_moved_eV": 3.86, "element_as": "hcp Sc (space group P6_3/mmc, ferromagnetic in r²SCAN, unlike the real metal; the moments lower that metal by about 40 meV per Sc atom)", "change_of_net_moment_muB": 0.0}, "ground_state": {"method": "r²SCAN", "program": "dft", "energy_above_hull_meV_per_atom": 0, "magnetic_order": "none"}, "notes_on_the_results": {"notes": ["Relaxing moves the nearest atoms: 5 Si by 0.07 to 0.19 Å inwards; 6 Cu by 0.02 Å outwards on average.", "A learned potential (PET-OMat) gave DFT its first guess, and found no other low minimum by pushing the atoms around this vacancy."]}, "run_times": {"this_property": ["The learned potential PET-OMat, relaxations of a supercell with a vacancy (53 atoms, 1 defect position): 20 s on 16 vCPUs (Intel Xeon).", "r²SCAN relaxation in a fixed cell, 2 runs (3×3×3 k-mesh, 4 steps): 38 s (53 atoms) and 39 s (54 atoms) on 16 vCPUs (AMD EPYC).", "r²SCAN single point, 4 runs (53 atoms): from 31 s (3×3×3 k-mesh) to 2.9 min (243 k-points) on 16 vCPUs (AMD EPYC), summing to 5.4 min.", "r²SCAN single point, 2 runs (9 atoms): 9 s (162 k-points) and 24 s (1,458 k-points) on 4 vCPUs (AMD EPYC).", "Together these used 1.9 vCPU-hours.", "Its runs, timed or not, include those on the perfect crystal, but not any shared ones behind its element's energy."]}}